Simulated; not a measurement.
{"formula": "Ag2CdSiTe3S", "space_group": "Cm", "property": "lattice thermal conductivity", "of": {"temperature_K": 600}, "method": {"name": "the phonons' Boltzmann equation with three-phonon, four-phonon and isotope scattering, and wave-like tunnelling between branches, on forces from r²SCAN+rVV10", "program": "The DFT code, phono3py 4.13 and FourPhonon 1.3, with our own scripts for the force constants", "known_error": "In our tests near 300 K, some in PBEsol, crystals that were too anharmonic for this method or had imaginary modes came out at 0.3 to 4 times the measured value."}, "notes": ["Te and S are ordered here on sites with like surroundings, over which a real sample may mix them at random. The conductivity is the ordered model's. Scattering by disorder is left out, so the disordered alloy's may be several times lower, above all where it mixes unlike masses.", "An element's sites are numbered in the order in which the structure lists them.", "Wavevectors q are in the reciprocal axes of the conventional cell. After ≡ comes the shortest equivalent one.", "The values leave out spin–orbit coupling.", "The remaining notes are on the crystal's structure and ground state.", "r²SCAN+rVV10 puts Cu's and Ag's filled d levels too high, so such a compound's gap is typically 0.6 to 1.1 eV too narrow, and can close."], "caution": "Some of these results are doubtful; see the notes after them.", "values": {"conductivity_W_per_m_K": null}, "structure": {"cell": {"a": 8.512, "b": 8.705, "c": 7.389, "beta": 124}, "sites": [["Ag", "4b", 0, 0.221, 0], ["Cd", "2a", 0.5042, 0, 0.465], ["Si", "2a", 0.0198, 0, 0.4628], ["Te", "2a", 0.6597, 0, 0.2077], ["Te", "4b", 0.1175, 0.2275, 0.7153], ["S", "2a", 0.1288, 0, 0.2621]], "relaxed_in": "r²SCAN+rVV10", "starting_structure": "a calculated one from the Open Quantum Materials Database"}, "ground_state": {"method": "r²SCAN+rVV10", "program": "dft", "energy_above_hull_meV_per_atom": 63, "magnetic_order": "none"}, "notes_on_the_results": {"notes": ["The conductivity isn't settled, since in displacements as large as thermal motion's at 600 K the cubic forces are 32.5% of the harmonic ones, and we trust force constants of the lattice at rest only up to 30%. The fitted force constants give no imaginary phonon.", "Its phonons' widths are on average 15.4% of their frequencies, counting none as over 100%, where we trust this perturbation theory only up to 8%. Without four-phonon scattering, whose calculated rates are unsure once they are so high, the mean width would be 8.0%. The solution itself came to 0.34 W/(m K), as a mean over directions. That and the figures below may be far off, and count as no values. In our tests, crystals that were too anharmonic mostly came out at 0.4 to 0.9 times their measured conductivities, but CuI at 4 times. The force constants were fitted to the forces in 178 randomly displaced supercells, with Born charges found by perturbation theory with r²SCAN.", "By direction, the solution came to 0.37 W/(m K) along a, 0.35 along b and 0.34 along c, and its principal values are 0.30, 0.35 and 0.37. The lowest lies 15° from the normal to a and b.", "The heat capacity is 1.44 MJ/(m³ K). In displacements as large as classical thermal motion's, the cubic forces are 33% of the harmonic ones. The strongest bonds set that figure, which says little of a loosely held atom. Over all the modes, most of which carry little heat, the phonons' widths are on average 15.4% of their frequencies, and would be 8.0% without four-phonon scattering. Four-phonon collisions make 41% of the scattering of those that carry the heat.", "Half of the heat is carried by phonons below 19 cm⁻¹, and nine tenths below 79, in a spectrum that reaches 479 and whose widest gap runs from 354 to 462. Half is carried by free paths of over 8.8 nm, in modes that hold 0.36% of the heat capacity. Half is carried by phonons that are faster than 1.4 km/s, and half by those that live longer than 5.3 ps. These medians follow whichever modes still carry the heat, so more scattering can raise them.", "By frequency, in steps of 20 cm⁻¹ from zero, the shares of the heat are 53, 20, 11, 6, 3, 1 and 1%, with 4% above 140. By branch, counted from the lowest at each wavevector, the first 6 carry 27, 29, 13, 3, 4 and 5%, and the other 18 together 19%.", "These are the 8 modes with the largest shares of the heat on this mesh of 1,458 wavevectors, each with its number of equivalent wavevectors, its frequency, speed and lifetime, and their joint share: branch 1 at q = (1/9, 1/9, 0), ×4, 10 cm⁻¹, 1.9 km/s, 29 ps, 4.3%; branch 2 at q = (1/9, 0, 0), ×2, 8 cm⁻¹, 1.9 km/s, 38 ps, 3.6%; branch 1 at q = (0, 1/9, 0), ×2, 5 cm⁻¹, 1.3 km/s, 85 ps, 2.9%; branch 2 at q = (1/9, 0, −1/9), ×2, 8 cm⁻¹, 1.5 km/s, 47 ps, 2.8%; branch 1 at q = (1/9, 1/9, −1/9), ×4, 9 cm⁻¹, 1.6 km/s, 22 ps, 2.6%; branch 2 at q = (0, 1/9, 0), ×2, 8 cm⁻¹, 1.9 km/s, 26 ps, 2.0%; branch 2 at q = (1/9, 1/9, −1/9), ×4, 13 cm⁻¹, 1.8 km/s, 15 ps, 2.0%; branch 1 at q = (1/9, 0, −1/9), ×2, 7 cm⁻¹, 1.5 km/s, 35 ps, 2.0%. The modes nearest Γ also stand for the longer waves that the mesh misses, so their shares, and those of the lowest frequencies, depend on the mesh. The four-phonon rates are sampled at random, so the lifetime and share of a mode that is scattered mostly that way can be far off.", "It would be 46% higher without four-phonon scattering, the same with one isotope of each element, and the same by relaxation times, which treat every collision as resisting the flow. Tunnelling between modes gives 47% of it, or 0.16 W/(m K), which is left out of the shares of the heat above. Our own correction for the longest sound waves, which phono3py's mesh samples poorly, gives 8% of the conductivity. In grains of 100 nm, whose walls scatter every phonon, it is 0.31 W/(m K), or 91% as much. Of the heat in those grains, tunnelling aside, half is carried below 22 cm⁻¹ and nine tenths below 83, and the lowest three branches carry 62%. With the bulk crystal's tunnelling, the conductivity within such a grain is 0.33 W/(m K) along a, 0.33 along b and 0.31 along c. Tunnelling isn't calculated again for the mean values without four-phonon scattering, with one isotope of each element and in grains, but is held at 0.16 W/(m K).", "By the fitted force constants, the lowest optical mode at Γ is 27 cm⁻¹, with 44% of its kinetic energy on Ag, 34% on Te (25% on Te2) and 21% on Cd; and the lowest mode of the waves that double the cell, at the zone-boundary point q = (1, 0, 0) ≡ (0, 1, 0), is 17 cm⁻¹, with 62% of its kinetic energy on Ag and 36% on Te (28% on Te2). Under 40 cm⁻¹ the fit can be off by tens of cm⁻¹, and can hide a weak instability.", "At 600 K its phonons are strongly damped. Heat then also shifts their frequencies, which is left out, and can change the value by a third or more.", "A separate calculation of its harmonic spectrum, by frozen waves, found no imaginary mode at its own wavevectors."]}, "run_times": {"this_property": ["Drawing of randomly displaced supercells: 2 s on 4 vCPUs (AMD EPYC).", "r²SCAN+rVV10 single point, 160 runs: from 8 s (24 atoms, 12 k-points) to 34 s (40 atoms, 16 k-points) on 16 vCPUs (AMD EPYC), summing to 36 min.", "r²SCAN+rVV10 single point, 22 runs (24 atoms, 9 k-points): 22 to 29 s each on 4 vCPUs (AMD EPYC), summing to 10 min.", "r²SCAN DFPT permittivity and Born charges with their ground state (8 atoms, 100 k-points, further k-points of its own for the field's response): 2.5 min on 16 vCPUs (AMD EPYC).", "phono3py and FourPhonon, phonon Boltzmann transport with three-phonon scattering and randomly sampled four-phonon processes, after a fit of force constants to given forces (8 atoms, 1,458 three-phonon q-points): 6.1 min on 16 vCPUs (AMD EPYC).", "Together these used 13 vCPU-hours."]}}